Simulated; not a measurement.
{"formula": "BaSi2O4(OH)2·2H2O", "space_group": "P2_1/c", "property": "relaxed structure and formation energy", "method": {"name": "r²SCAN", "program": "dft", "known_error": "On oxides and halides in our tests, it missed measured formation enthalpies by 0.07 eV per atom and volumes by 1% on average. Its competing phases and elements may have used any of our builds. Put on one zero, their energies agreed within 0.13 meV per atom in nine of ten, but about one magnetic run in fifty ended in another state."}, "notes": ["The hull is built from a list of measured and predicted phases of these elements, in the same method. Most of those were relaxed by a learned potential and then loosely by DFT, which in a few left the potential's cell as it was.", "The formation energy leaves out zero-point energy, which matters with so much hydrogen.", "A label such as H1 counts that element's sites, in the structure's order.", "Our list of phases has no other structure of this formula, so none was compared.", "The gap in r²SCAN is typically 20 to 30% too narrow, by our tests."], "structure": {"cell": {"a": 7.859, "b": 10.577, "c": 8.447, "beta": 94.83}, "sites": [["Ba", "4e", 0.2042, 0.1487, 0.1237], ["H", "4e", 0.0036, 0.6113, 0.0464], ["H", "4e", 0.0677, 0.6383, 0.726], ["H", "4e", 0.1142, 0.0833, 0.8024], ["H", "4e", 0.1681, 0.0379, 0.4949], ["H", "4e", 0.182, 0.6705, 0.2367], ["H", "4e", 0.415, 0.5672, 0.1593], ["Si", "4e", 0.299, 0.7451, 0.9683], ["Si", "4e", 0.4904, 0.1165, 0.7735], ["O", "4e", 0.0053, 0.5697, 0.671], ["O", "4e", 0.1212, 0.1194, 0.4577], ["O", "4e", 0.1441, 0.7098, 0.3374], ["O", "4e", 0.2341, 0.6286, 0.0684], ["O", "4e", 0.306, 0.1508, 0.8214], ["O", "4e", 0.3564, 0.634, 0.5827], ["O", "4e", 0.4659, 0.7107, 0.8731], ["O", "4e", 0.4827, 0.0302, 0.2807]], "relaxed_in": "r²SCAN", "before_relaxation": {"source": "a measured one from the Crystallography Open Database", "space_group": "P2_1/c", "cell": {"a": 7.837, "b": 10.622, "c": 8.46, "beta": 94.53}, "sites": [["Ba", "4e", 0.2062, 0.1493, 0.1222], ["H", "4e", 0.0085, 0.622, 0.0506], ["H", "4e", 0.0558, 0.6467, 0.7318], ["H", "4e", 0.1182, 0.0999, 0.8248], ["H", "4e", 0.1653, 0.0275, 0.4984], ["H", "4e", 0.1803, 0.6761, 0.2305], ["H", "4e", 0.4099, 0.5663, 0.1597], ["Si", "4e", 0.2989, 0.7462, 0.9691], ["Si", "4e", 0.4907, 0.1168, 0.7735], ["O", "4e", 0.007, 0.5665, 0.6708], ["O", "4e", 0.1253, 0.1183, 0.4587], ["O", "4e", 0.1434, 0.7074, 0.3406], ["O", "4e", 0.2341, 0.6299, 0.0675], ["O", "4e", 0.3071, 0.1506, 0.819], ["O", "4e", 0.3593, 0.6324, 0.5825], ["O", "4e", 0.4649, 0.7115, 0.8727], ["O", "4e", 0.4795, 0.0275, 0.2818]]}}, "values": {"formation_energy_eV_per_atom": -2.052, "energy_above_hull_meV_per_atom": 0, "cohesive_energy_eV_per_atom": 4.88, "band_gap_eV": 5.87, "gap_is_direct": true, "least_direct_gap_eV": 5.87, "density_g_per_cm3": 3.11, "volume_Å3_per_atom": 10.29, "magnetic_order": "none", "dimensions_of_bonding": 3, "is_polar": false, "nearest_neighbours_Å": {"H–O": 0.97, "Si–O": 1.58, "Ba–O": 2.74}, "neighbours": {"Ba": "10 O at 2.74 to 3.25 Å [1 more O at 3.88 Å]", "H1, H2 and H4": "1 O at 0.97 to 0.98 Å, facing 1 O at 1.81 to 1.93 Å (O–H···O 168 to 174°)", "H3, H5 and H6": "1 O at 0.99 to 1.01 Å, facing 1 O at 1.58 to 1.69 Å (O–H···O 155 to 176°)", "Si1 and Si2": "4 O at 1.58 to 1.65 Å [SiO₄ tetrahedron, angles 102 to 116°]", "O1 and O2": "2 H at 0.97 to 0.99 Å (103 to 106° apart) and 2 Ba at 2.84 to 2.99 Å (Ba–O–Ba 108 to 112°)", "O3 and O8": "1 H at 0.99 to 1.01 Å, 1 Si at 1.64 Å and 1 Ba at 2.76 to 2.86 Å", "O4": "1 H at 1.58 Å (bonded to another atom) and 1 Si at 1.60 Å", "O5": "1 Si at 1.58 Å and 2 Ba at 2.74 and 2.78 Å", "O6 and O7": "2 Si at 1.64 to 1.65 Å (132 to 137° apart) and 1 Ba at 2.99 to 3.25 Å"}, "shortest_distances_of_other_pairs_Å": {"Si–Si": 3.01, "Ba–Si": 3.51}, "lowest_mixture_of_other_formulas": [{"formula": "H2O", "space_group": "Cmc2_1", "share_of_atoms": 0.529, "formation_energy_eV_per_atom": -1.045, "structure_is_from": "the Materials Project"}, {"formula": "BaSi2O5", "space_group": "Pnma", "share_of_atoms": 0.471, "formation_energy_eV_per_atom": -3.175, "structure_is_from": "the Materials Project"}], "energy_above_that_mixture_meV_per_atom": -5}, "measured": ["Measured at an unlisted temperature: a = 7.837 Å, b = 10.622 Å, c = 8.460 Å and β = 94.53° (Atti della Accademia Nazionale dei Lincei 42, 859, 1967; COD 9012764). The relaxed volume is 0.3% smaller. In the measured cell, the relaxed fractional coordinates put every atom but H within 0.04 Å of its measured place, and every H within 0.26 Å. A measured place of H is often rough, above all where it was found with X-rays, which hardly see H and put it too near the atom that it is bonded to.", "Measured: density 3.14 g/cm³ (krauskopfite, single crystal, measured specific gravity).", "Measured: volume 10.32 Å³/atom (diffraction)."], "notes_on_the_results": {"notes": ["DFT reaches this structure both by itself and after a learned potential has taken the relaxation's first steps. No distortion of lower symmetry was looked for, except any that an order of spins or orbitals brings, so the crystal may be unstable against one.", "Through its 10 O, Ba shares edges with 3 Ba and 2 Si, and corners with 4 Si. Through its 4 O, Si1 shares corners with 3 Ba and 2 Si (Si–O–Si 132 to 137°). Through its 4 O, Si2 shares edges with 2 Ba, and corners with 1 Ba and 2 Si (Si–O–Si 132 to 137°).", "The formation energy is relative to bcc Ba, H₂ molecules, diamond Si and O₂ molecules.", "The relaxed crystal is itself among the listed phases, one from the Materials Project, and the Materials Project or the COD lists a sample in its space group.", "No moments survive from a start with parallel spins.", "The band gap is direct, at Γ."]}, "run_times": {"relaxation_and_ground_state": ["The learned potential PET-MAD, first guess at the structure, which DFT may not use (68 atoms): 18 s on 4 vCPUs (AMD EPYC).", "r²SCAN single point, 3 runs (68 atoms): from 14 s to 21 s (both of those: 16 k-points, spin-polarised) on 16 vCPUs (AMD EPYC), summing to 53 s.", "r²SCAN relaxation, 2 runs (68 atoms): 15 s (16 k-points, 6 steps) and 17 s (12 k-points, 9 steps) on 16 vCPUs (AMD EPYC).", "r²SCAN single point with band energies, 2 runs (68 atoms, 16 k-points): 13 s (bands at 5 k-points) and 39 s (bands at 68 k-points) on 16 vCPUs (AMD EPYC).", "Together these used 38 vCPU-minutes."]}}